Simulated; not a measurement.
{"formula": "Hf6ZnGa2", "space_group": "P-62m", "property": "electric field gradients and quadrupole couplings", "method": {"name": "r²SCAN", "program": "dft", "known_error": "In our tests on 74 crystals, 83 quadrupole couplings of various elements lay typically 10% from the measured ones, and within 25% four times in five, though small ones can be far off."}, "notes": ["The gradients are for atoms at rest. Vzz is the tensor's principal value of largest size. A coupling is the size of eQVzz/h, for the isotope's tabulated quadrupole moment Q (Stone, IAEA, INDC(NDS)-0833, 2021). A site's number counts its element's sites in the structure's order.", "Spin–orbit coupling is left out, which can move the gradients at and beside Hf. In our tests it moved some heavy elements' by next to nothing, and Bi's in Bi₂Se₃ by over half."], "caution": "Some of these results are doubtful; see the notes after them.", "values": {"sites": {"Hf1": {"Vzz_1e21_V_per_m2": 14.1, "asymmetry": 0.86, "isotope": "177Hf", "quadrupole_coupling_size_MHz": 1148, "highest_NQR_line_MHz": 226}, "Hf2": {"Vzz_1e21_V_per_m2": -9.05, "asymmetry": 0.02, "isotope": "177Hf", "quadrupole_coupling_size_MHz": 737, "highest_NQR_line_MHz": 158}, "Zn": {"Vzz_1e21_V_per_m2": 4.15, "asymmetry": 0.0, "isotope": "67Zn", "quadrupole_coupling_size_MHz": 12.2, "highest_NQR_line_MHz": 3.67}, "Ga": {"Vzz_1e21_V_per_m2": 9.53, "asymmetry": 0.0, "Vzz_axis": "along c", "isotope": "69Ga", "quadrupole_coupling_size_MHz": 39.4, "highest_NQR_line_MHz": 19.7}}}, "structure": {"cell": {"a": 7.692, "c": 3.455}, "sites": [["Hf", "3f", 0.3969, 0, 0], ["Hf", "3g", 0.7323, 0, 0.5], ["Zn", "1a", 0, 0, 0], ["Ga", "2d", "1/3", "2/3", 0.5]], "relaxed_in": "r²SCAN", "starting_structure": "a calculated one from the Alexandria database"}, "ground_state": {"method": "r²SCAN", "program": "dft", "energy_above_hull_meV_per_atom": 56, "magnetic_order": "none"}, "notes_on_the_results": {"notes": ["By Löwdin's projections, Ga's p orbital along the axis of Vzz holds 0.74 electrons, and the two across it 0.96 each on average. These counts move charge from anions to cations, so they compare only between sites with like neighbours, and to about 0.03 electron. In our tests such counts followed large changes of a gradient, but not always those of about 10%.", "At Hf1, Hf2 and Zn, a coarser mesh of k-points may change the gradient by up to a quarter, or by 0.04 × 10²¹ V/m² where it is small.", "Where the asymmetry is near 1, Vzz's sign and axis say little."]}, "run_times": {"this_property": ["r²SCAN single point with electric field gradients (9 atoms, 2,904 k-points): 52 s on 16 vCPUs (Intel Xeon).", "r²SCAN single point with electric field gradients (9 atoms, 1,458 k-points): 2.1 min on 4 vCPUs (Intel Xeon).", "r²SCAN single point (9 atoms, 686 k-points): 2.6 min on 4 vCPUs (Intel Xeon).", "Together these used 33 vCPU-minutes."]}}